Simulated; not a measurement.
{"material": "Fm-3m Ca(111) on P6₃/mmc V₂AlC(0001)", "family": "joints between two conductors", "design": {"substrate": "V2AlC", "film": "Ca", "fit": 1}, "method": "One abrupt interface between two stoichiometric slabs in vacuum, at 0 K, with the film strained to the substrate. Indices are on the axes of each space group's standard setting. Each crystal was relaxed beforehand in r²SCAN+rVV10 in VASP. The learned potential PET-MAD ranked its faces and endings, and with D3 chose the arrangement, and but for magnetic metals and some other magnets set the film's thinning and inner displacements and each slab's far face, which DFT holds as they are. r²SCAN+rVV10 in our DFT code (PAW, 480 eV, dipole correction) relaxed up to 6 Å on each side of the interface, and the same atoms of each slab alone, for up to three pairs of endings. The values are those of the pair with the highest work of separation less the cost of its two cuts, which is the potential's less what the bare slabs gain in DFT.", "check_against_measurements": {"summary": "The works were compared with published values for 30 pairs. The 6 pairs of solid elements, whose values rest on estimated surface energies, were 0.27 J/m² off (root mean square), but the 24 of a metal on a carbide, nitride or boride, mostly measured as liquid drops and then raised by 28% (the median by which the solid metals' calculated surface energies exceed their liquids' measured surface tensions), were 1.3 J/m² too high on average, and their differences hardly beat predicting none (1.15 against 1.26 J/m²). The work functions of 41 faces, nearly all of elements, were 0.31 eV off, and 0.11 eV too low on average. Works between other compounds, and the distance, are unchecked. About a fifth of the library was added after this comparison: most of its magnets, ordered alloys and semimetals, every crystal of over 24 atoms, and those with Pr, Nd or a noble gas.", "properties": {"work of separation": {"bar": "missed, with an error in a change of 1.18 J/m², against a bar of 0.45 and 1.44 for predicting no change", "least_change_taken_as_resolved": "1.45 J/m²"}, "contact potential": {"bar": "missed, with an error in a change of 0.41 eV, against a bar of 0.30 and 0.82 for predicting no change", "least_change_taken_as_resolved": "0.45 eV"}}}, "warnings": ["Nothing tests how far the two crystals would react in time, or whether this interface could be grown. Other faces, endings or oxygen contents can give very different values."], "substrate": {"formula": "V2AlC", "space_group": "P6_3/mmc", "lattice_lengths_A": [2.88, 2.88, 13.097], "face": "(0001)", "cells_in_the_ending": 1, "outer_planes_before_relaxing": "V, C at 1.1 Å, V at 2.3 Å", "on_the_relaxed_bare_face": "each element's outermost atom lies at a depth of 0.0 Å for V, 1.0 Å for C and 4.4 Å for Al", "bare_work_function_eV": 4.9}, "film": {"formula": "Ca", "space_group": "Fm-3m", "lattice_lengths_A": [5.555, 5.555, 5.555], "face": "(111)", "cells_in_the_ending": 1, "outer_planes_before_relaxing": "Ca, Ca at 3.2 Å", "note": "The lattice lengths are the unstrained crystal's, and the bare levels the strained film's.", "bare_work_function_eV": 3.13}, "fit": "7 cells of Ca(111) on 13 of V₂AlC(0001), with [12-3] along [7-5-20], in 93.4 Å² and 132 atoms; the film is strained by −0.1% and −0.1% in the plane and +0.1% along its normal", "values": {"work_of_separation_J_per_m2": 2.31, "shortest_distance_across_A": 2.88, "contact_potential_eV": -1.77}, "standard_errors": {}, "definitions": {"work_of_separation_J_per_m2": "The energy to part the interface into two relaxed slabs, with the film still strained.", "shortest_distance_across_A": "The shortest distance between an atom of the substrate and one of the film.", "contact_potential_eV": "The film's work function less the substrate's, on the bare faces that join."}, "search": ["the learned potential PET-MAD, with D3's dispersion, relaxed 32 placings of 2 pairs of endings, and has a work of separation of 2.56 J/m² for this one", "V₂AlC ends, before relaxing and in one cell of its face, in V, C at 1.1 Å, V at 2.3 Å"], "other_endings": ["in the same DFT with V₂AlC ending in Al, V at 2.1 Å, which ranks 0.61 J/m² behind: contact potential −1.12 eV and work of separation 1.74 J/m², with a bare work function of 4.25 eV for V₂AlC and Ca–Al nearest across (its joined cell's furthest atom, of Al, moved 0.21 Å)"], "bonding": "shortest distance across 2.88 Å (Ca–V, the film's atom first); contacts within 1.17 times their covalent radii and 0.7 Å of both atoms' shortest: Ca–V 20.4 per nm² at 2.88–3.73 Å", "structure": {"cell_A": [[-2.88, 9.976, 0.0], [-7.199, -7.482, 0.0], [0.0, 0.0, 38.4]], "symbols": "Al V C V Al V C V Al V C V Al V C V Al V C V Al V C V Al V C V Al V C V Al V C V Al V C V Al V C V Al V C V Al V C V Al V C V Al V C V Al V C V Al V C V Al V C V Al V C V Al V C V Al V C V Al V C V Al V C V Al V C V Al V C V Al V C V Ca Ca Ca Ca Ca Ca Ca Ca Ca Ca Ca Ca Ca Ca Ca Ca Ca Ca Ca Ca Ca Ca Ca Ca Ca Ca Ca Ca", "substrate_atoms": 104, "positions_from_the_learned_potential_A": [[-5.76, -3.32, 7.52], [-4.32, -4.15, 9.73], [-5.76, -4.98, 10.85], [-5.76, -3.32, 11.98], [-4.32, -4.16, 14.13], [-5.77, -3.33, 16.32], [-5.75, -5.0, 17.46], [-4.31, -4.14, 18.56], [-7.2, -0.83, 7.52], [-5.76, -1.66, 9.73], [-7.2, -2.49, 10.85], [-7.2, -0.83, 11.98], [-5.76, -1.66, 14.13], [-7.18, -0.85, 16.3], [-7.2, -2.5, 17.48], [-5.75, -1.65, 18.55], [-8.64, 1.67, 7.52], [-7.2, 0.83, 9.73], [-8.64, 0.0, 10.85], [-8.64, 1.67, 11.98], [-7.2, 0.83, 14.13], [-8.6, 1.66, 16.26], [-8.64, -0.01, 17.38], [-7.25, 0.8, 18.53], [-4.32, -0.83, 7.52], [-2.88, -1.66, 9.73], [-4.32, -2.49, 10.85], [-4.32, -0.83, 11.98], [-2.88, -1.66, 14.13], [-4.35, -0.83, 16.3], [-4.32, -2.49, 17.44], [-2.83, -1.63, 18.45], [-5.76, 1.67, 7.52], [-4.32, 0.83, 9.73], [-5.76, 0.0, 10.85], [-5.76, 1.67, 11.98], [-4.32, 0.83, 14.13], [-5.75, 1.67, 16.33], [-5.76, 0.01, 17.47], [-4.28, 0.81, 18.55], [-7.2, 4.16, 7.52], [-5.76, 3.33, 9.73], [-7.2, 2.5, 10.85], [-7.2, 4.16, 11.98], [-5.76, 3.33, 14.13], [-7.19, 4.16, 16.32], [-7.19, 2.49, 17.46], [-5.77, 3.32, 18.58], [-2.88, 1.67, 7.52], [-1.44, 0.83, 9.73], [-2.88, 0.0, 10.85], [-2.88, 1.67, 11.98], [-1.44, 0.83, 14.13], [-2.9, 1.69, 16.3], [-2.88, 0.01, 17.38], [-1.4, 0.78, 18.45], [-4.32, 4.16, 7.52], [-2.88, 3.33, 9.73], [-4.32, 2.5, 10.85], [-4.32, 4.16, 11.98], [-2.88, 3.33, 14.13], [-4.33, 4.14, 16.33], [-4.32, 2.49, 17.5], [-2.86, 3.32, 18.57], [-5.76, 6.65, 7.52], [-4.32, 5.82, 9.73], [-5.76, 4.99, 10.85], [-5.76, 6.65, 11.98], [-4.32, 5.82, 14.13], [-5.79, 6.62, 16.29], [-5.76, 4.98, 17.47], [-4.32, 5.89, 18.51], [-7.2, -5.81, 7.52], [-8.64, 3.33, 9.73], [-7.2, -7.48, 10.85], [-7.2, -5.82, 11.98], [-8.64, 3.33, 14.13], [-7.19, -5.79, 16.28], [-10.07, 2.49, 17.32], [-8.67, 3.27, 18.5], [-1.44, 4.16, 7.52], [-7.2, -4.15, 9.73], [-1.44, 2.5, 10.85], [-1.44, 4.16, 11.98], [-7.2, -4.16, 14.13], [-1.43, 4.15, 16.31], [-1.44, 2.49, 17.44], [-7.2, -4.19, 18.55], [-2.88, 6.65, 7.52], [-8.64, -1.66, 9.73], [-2.88, 4.99, 10.85], [-2.88, 6.65, 11.98], [-8.64, -1.66, 14.13], [-2.87, 6.61, 16.26], [-2.89, 4.97, 17.45], [-8.69, -1.64, 18.52], [-1.44, -0.83, 7.52], [-2.88, 8.31, 9.73], [-4.32, 7.49, 10.85], [-1.44, -0.83, 11.98], [-2.88, 8.31, 14.13], [-1.45, -0.82, 16.23], [-4.33, 7.48, 17.33], [-2.9, 8.32, 18.39], [-7.52, -2.45, 30.88], [-4.02, 2.41, 27.73], [-2.15, 3.71, 24.54], [-4.2, 4.59, 21.22], [-1.96, 1.47, 30.88], [-5.66, -1.15, 27.73], [-3.8, 0.16, 24.54], [-5.84, 1.17, 21.23], [-8.13, 4.32, 30.88], [-1.75, -0.79, 27.73], [-7.1, -6.98, 24.53], [-1.97, 1.46, 21.23], [-3.61, -2.09, 30.88], [-7.31, -4.71, 27.73], [-5.45, -3.4, 24.54], [-7.47, -2.47, 21.22], [-2.58, 8.24, 30.88], [-6.28, 5.62, 27.73], [-4.42, 6.93, 24.52], [-3.61, -2.11, 21.21], [-5.87, 1.12, 30.88], [-2.37, 5.98, 27.73], [-7.72, -0.19, 24.52], [-2.58, 8.19, 21.17], [-4.22, 4.68, 30.88], [-7.92, 2.06, 27.73], [-6.06, 3.37, 24.56], [-8.1, 4.3, 21.24]], "relaxed_positions_A": [[-5.76, -3.32, 7.52], [-4.32, -4.15, 9.73], [-5.76, -4.98, 10.85], [-5.76, -3.32, 11.98], [-4.32, -4.16, 14.13], [-5.76, -3.32, 16.3], [-5.75, -4.99, 17.44], [-4.32, -4.15, 18.54], [-7.2, -0.83, 7.52], [-5.76, -1.66, 9.73], [-7.2, -2.49, 10.85], [-7.2, -0.83, 11.98], [-5.76, -1.66, 14.13], [-7.19, -0.84, 16.29], [-7.2, -2.5, 17.45], [-5.75, -1.66, 18.54], [-8.64, 1.67, 7.52], [-7.2, 0.83, 9.73], [-8.64, 0.0, 10.85], [-8.64, 1.67, 11.98], [-7.2, 0.83, 14.13], [-8.62, 1.66, 16.26], [-8.64, -0.01, 17.39], [-7.23, 0.81, 18.52], [-4.32, -0.83, 7.52], [-2.88, -1.66, 9.73], [-4.32, -2.49, 10.85], [-4.32, -0.83, 11.98], [-2.88, -1.66, 14.13], [-4.33, -0.83, 16.28], [-4.32, -2.49, 17.43], [-2.86, -1.65, 18.47], [-5.76, 1.67, 7.52], [-4.32, 0.83, 9.73], [-5.76, 0.0, 10.85], [-5.76, 1.67, 11.98], [-4.32, 0.83, 14.13], [-5.75, 1.67, 16.3], [-5.76, 0.0, 17.45], [-4.29, 0.82, 18.53], [-7.2, 4.16, 7.52], [-5.76, 3.33, 9.73], [-7.2, 2.5, 10.85], [-7.2, 4.16, 11.98], [-5.76, 3.33, 14.13], [-7.19, 4.16, 16.3], [-7.19, 2.49, 17.44], [-5.77, 3.32, 18.56], [-2.88, 1.67, 7.52], [-1.44, 0.83, 9.73], [-2.88, 0.0, 10.85], [-2.88, 1.67, 11.98], [-1.44, 0.83, 14.13], [-2.88, 1.69, 16.29], [-2.88, 0.01, 17.39], [-1.42, 0.8, 18.46], [-4.32, 4.16, 7.52], [-2.88, 3.33, 9.73], [-4.32, 2.5, 10.85], [-4.32, 4.16, 11.98], [-2.88, 3.33, 14.13], [-4.32, 4.15, 16.3], [-4.32, 2.5, 17.46], [-2.87, 3.32, 18.55], [-5.76, 6.65, 7.52], [-4.32, 5.82, 9.73], [-5.76, 4.99, 10.85], [-5.76, 6.65, 11.98], [-4.32, 5.82, 14.13], [-5.78, 6.64, 16.28], [-5.76, 4.98, 17.45], [-4.33, 5.85, 18.5], [-7.2, -5.81, 7.52], [-8.64, 3.33, 9.73], [-7.2, -7.48, 10.85], [-7.2, -5.82, 11.98], [-8.64, 3.33, 14.13], [-7.19, -5.79, 16.27], [-10.07, 2.49, 17.36], [-8.66, 3.28, 18.49], [-1.44, 4.16, 7.52], [-7.2, -4.15, 9.73], [-1.44, 2.5, 10.85], [-1.44, 4.16, 11.98], [-7.2, -4.16, 14.13], [-1.43, 4.16, 16.3], [-1.44, 2.5, 17.43], [-7.2, -4.18, 18.54], [-2.88, 6.65, 7.52], [-8.64, -1.66, 9.73], [-2.88, 4.99, 10.85], [-2.88, 6.65, 11.98], [-8.64, -1.66, 14.13], [-2.87, 6.64, 16.26], [-2.89, 4.98, 17.43], [-8.67, -1.65, 18.52], [-1.44, -0.83, 7.52], [-2.88, 8.31, 9.73], [-4.32, 7.49, 10.85], [-1.44, -0.83, 11.98], [-2.88, 8.31, 14.13], [-1.45, -0.82, 16.25], [-4.33, 7.48, 17.37], [-2.9, 8.31, 18.43], [-7.51, -2.46, 30.95], [-4.01, 2.39, 27.81], [-2.14, 3.7, 24.58], [-4.19, 4.64, 21.29], [-1.95, 1.45, 30.95], [-5.65, -1.17, 27.81], [-3.79, 0.14, 24.58], [-5.85, 1.12, 21.29], [-8.12, 4.3, 30.95], [-1.74, -0.81, 27.81], [-7.08, -6.99, 24.58], [-1.97, 1.46, 21.29], [-3.6, -2.11, 30.95], [-7.3, -4.73, 27.81], [-5.43, -3.42, 24.58], [-7.48, -2.45, 21.3], [-2.57, 8.22, 30.95], [-6.27, 5.6, 27.81], [-4.4, 6.92, 24.58], [-3.58, -2.13, 21.29], [-5.86, 1.1, 30.95], [-2.36, 5.96, 27.81], [-7.7, -0.21, 24.58], [-2.54, 8.24, 21.29], [-4.22, 4.66, 30.95], [-7.91, 2.04, 27.81], [-6.05, 3.35, 24.58], [-8.1, 4.31, 21.29]], "largest_force_eV_per_A": 0.016}, "run_times": ["structure search with the learned potential PET-MAD and D3 (132 atoms): 104 s on 16 vCPUs (Intel Xeon).", "r²SCAN+rVV10 relaxation of a slab in our DFT code, 4 runs (104 to 132 atoms): 43 to 298 s each on 16 vCPUs (AMD EPYC).", "r²SCAN+rVV10 single point of a slab in our DFT code, 4 runs (104 to 132 atoms): 32 to 281 s each on 16 vCPUs (AMD EPYC).", "r²SCAN+rVV10 relaxation of a slab in our DFT code (28 atoms): 75 s on 16 vCPUs (AMD EPYC).", "r²SCAN+rVV10 single point of a slab in our DFT code (28 atoms): 64 s on 16 vCPUs (AMD EPYC)."]}